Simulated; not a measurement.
{"formula": "ScPd2AuZn2", "space_group": "P-3m1", "property": "electric field gradients and quadrupole couplings", "method": {"name": "r²SCAN", "program": "our DFT code", "known_error": "These runs use's own PAW data, which differ from the ground state's."}, "notes": ["The gradients are for atoms at rest. Vzz is the tensor's principal value of largest size. A coupling is the size of eQVzz/h, for the isotope's tabulated quadrupole moment Q (Stone, IAEA, INDC(NDS)-0833, 2021).", "Spin–orbit coupling is left out, which can move the gradients at and beside Au. In our tests it moved some heavy elements' by next to nothing, and Bi's in Bi₂Se₃ by over half."], "caution": "Some of these results are doubtful; see the notes after them.", "structure": {"cell": {"a": 4.43, "c": 5.545}, "sites": [["Sc", "1a", 0, 0, 0], ["Pd", "2d", "1/3", "2/3", 0.1797], ["Au", "1b", 0, 0, 0.5], ["Zn", "2d", "1/3", "2/3", 0.6765]], "relaxed_in": "r²SCAN", "starting_structure": "a calculated one from the Alexandria database"}, "values": {"sites": {"Sc": {"Vzz_1e21_V_per_m2": 0.47, "asymmetry": 0.0, "isotope": "45Sc", "quadrupole_coupling_size_MHz": 2.48, "highest_NQR_line_MHz": 0.531}, "Pd": {"Vzz_1e21_V_per_m2": -2.14, "asymmetry": 0.0, "isotope": "105Pd", "quadrupole_coupling_size_MHz": 34.1, "highest_NQR_line_MHz": 10.2}, "Au": {"Vzz_1e21_V_per_m2": 14.8, "asymmetry": 0.0, "Vzz_axis": "along c (towards a neighbouring Sc)", "isotope": "197Au", "quadrupole_coupling_size_MHz": 195, "highest_NQR_line_MHz": 97.6}, "Zn": {"Vzz_1e21_V_per_m2": 0.34, "asymmetry": 0.0, "isotope": "67Zn", "quadrupole_coupling_size_MHz": 0.998, "highest_NQR_line_MHz": 0.3}}}, "ground_state": {"method": "r²SCAN", "program": "our DFT code", "energy_above_hull_meV_per_atom": 89, "magnetic_order": "none"}, "notes_on_the_results": {"notes": ["By Löwdin's projections in our DFT code, Au's d orbitals hold 9.70 electrons, and dxy + dx²−y² − (dxz + dyz)/2 − dz² is +0.06, with z along the axis of Vzz. These counts move charge from anions to cations, so they compare only between sites with like neighbours, and to about 0.03 electron. A positive imbalance makes Vzz more positive, but uneven p orbitals, which aren't counted, often outweigh it.", "The gradient at Pd is what is left of large parts that cancel. In our repeats of gradients over 0.3 × 10²¹ V/m² that passed our other checks, our DFT code's and VASP's sizes differed by over a quarter at 3 of 36 sites of Pd.", "The gradient at Au is less sure than the known error says. Those of linear gold(I) were 11 to 38% too small, and those of square-planar gold(III) up to 1.9 mm/s off, most of all where the measured one is near zero.", "At Sc, Pd and Zn, a coarser mesh of k-points may change the gradient by up to a quarter, or by 0.04 × 10²¹ V/m² where it is small."]}, "run_times": {"this_property": ["Our DFT code, r²SCAN single point with electric field gradients (6 atoms, 4,500 k-points): 25 s on 4 vCPUs (Intel Xeon).", "Our DFT code, r²SCAN single point with electric field gradients on a coarser k-mesh as a check (6 atoms, 2,304 k-points): 40 s on 4 vCPUs (Intel Xeon).", "Our DFT code, r²SCAN single point (6 atoms, 972 k-points): 17 s on 4 vCPUs (AMD EPYC).", "Together these used 5.5 vCPU-minutes."]}}